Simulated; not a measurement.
{"formula": "Pd6AlSb2", "space_group": "P-62m", "property": "plasma frequency and Fermi velocity", "method": {"name": "r²SCAN", "program": "The DFT code and BoltzTraP2 26.3.1", "known_error": "In our tests on 28 metals, its plasma frequencies missed the measured ones by 13% in the median and were mostly too high, most of all in the magnets Fe and FeSn, at 1.7 and 2.6 times the measured."}, "notes": ["BoltzTraP2 interpolated the bands from 140 irreducible k-points. The sums over the Fermi surface are at 300 K, without spin–orbit coupling. The plasma frequency is Drude's, unscreened. All electrons are taken to have one mean free path λ, which isn't calculated. Correlations that make electrons heavier are left out."], "structure": {"cell": {"a": 7.04, "c": 3.447}, "sites": [["Pd", "3f", 0.3779, 0, 0], ["Pd", "3g", 0.7415, 0, 0.5], ["Al", "1a", 0, 0, 0], ["Sb", "2d", "1/3", "2/3", 0.5]], "relaxed_in": "r²SCAN", "starting_structure": "a calculated one from the Alexandria database"}, "values": {"plasma_frequency_eV": 3.78, "rms_fermi_velocity_1e5_m_per_s": 7.24, "resistivity_times_mean_free_path_1e-16_ohm_m2": 26.3, "lowest_plasma_frequency_eV": 3.74, "highest_plasma_frequency_eV": 3.8, "resistivity_times_mean_free_path_along_best_axis_1e-16_ohm_m2": 24.8, "resistivity_times_mean_free_path_along_worst_axis_1e-16_ohm_m2": 30.1}, "ground_state": {"method": "r²SCAN", "program": "dft", "energy_above_hull_meV_per_atom": 0, "magnetic_order": "none"}, "notes_on_the_results": {"notes": ["The plasma frequency is 3.80 eV in the ab plane and 3.74 along c, with a root mean square of 3.78. On their own k-mesh, these sums have 0.17 states per eV and atom at the Fermi level.", "The resistivity times λ is 24.8 × 10⁻¹⁶ Ω m² in the ab plane and 30.1 along c, with a harmonic mean of 26.3."]}, "run_times": {"this_property": ["r²SCAN single point with band energies (9 atoms, 432 k-points, bands at 64 k-points): 25 s on 4 vCPUs (AMD EPYC).", "r²SCAN single point with band energies, 2 runs (9 atoms, 432 k-points): 13 s (bands at 140 k-points) and 28 s (bands at 320 k-points) on 16 vCPUs (AMD EPYC).", "BoltzTraP2, band interpolation and Boltzmann transport, 2 runs (9 atoms): 6 s (4 bands, 64 irreducible k-points) and 7 s (5 bands, 140 irreducible k-points) on 4 vCPUs (Intel Xeon).", "Together these used 13 vCPU-minutes."]}}